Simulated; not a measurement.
{"formula": "PdAl2", "space_group": "Fm-3m", "property": "core-level binding energy in X-ray photoemission", "of": {"line": "Pd 3d5/2"}, "method": {"name": "HSE06 without the valence electrons' spin–orbit coupling, with a core electron lifted to the Fermi level on one atom in a supercell of 24 atoms, and the valence electrons relaxed (ΔSCF)", "program": "dft", "known_error": "In our tests without moments, this calculation in HSE06 put 15 measured lines of elements past Ti too low by 0.4 to 2.8 eV, so only differences between one element's crystals should be set against measurements."}, "notes": ["The energies are the calculation's own, with no measured line to set their scale. In the supercell, the DFT code's search for a lower state of the electrons was off. Satellites, vibrations and surfaces are left out."], "values": {"binding_energy_from_the_fermi_level_eV": 335.19, "counted_from": "the Fermi level"}, "structure": {"cell": {"a": 5.902}, "sites": [["Pd", "4a", 0, 0, 0], ["Al", "8c", 0.25, 0.25, 0.25]], "relaxed_in": "r²SCAN", "starting_structure": "a calculated one from the Materials Project"}, "ground_state": {"method": "r²SCAN", "program": "dft", "energy_above_hull_meV_per_atom": 39, "magnetic_order": "none"}, "notes_on_the_results": {"notes": ["The same calculation in plain r²SCAN gives 337.49 eV. Part of that difference is the core's own, and alike in all of the element's crystals."]}, "run_times": {"this_property": ["HSE06 single point (3 atoms, 8×8×8 k-mesh): 12 s on 16 vCPUs (AMD EPYC).", "HSE06 ΔSCF core-level binding energy from a ground state and a spin-polarised core-hole run (24 atoms, 4×4×4 k-mesh): 3.2 min on 16 vCPUs (AMD EPYC).", "r²SCAN single point (3 atoms, 8×8×8 k-mesh): 5 s on 4 vCPUs (AMD EPYC).", "r²SCAN ΔSCF core-level binding energy from a ground state and a spin-polarised core-hole run (24 atoms, 4×4×4 k-mesh): 14 s on 16 vCPUs (AMD EPYC).", "Together these used 58 vCPU-minutes."]}}